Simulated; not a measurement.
{"formula": "La3SiO2N3", "space_group": "Fmm2", "property": "second-order optical susceptibility", "method": {"name": "r²SCAN perturbation theory to third order, for the electrons at low frequency with the ions held", "program": "The DFT code, with our own scripts for the figures over directions", "known_error": "In our tests on 17 crystals with gaps over 1.5 eV in r²SCAN, a main entry was typically 15% from the one measured with infrared light and at worst 3 times it, in NaNO₂, and small entries were far rougher."}, "notes": ["The response has local fields but no excitons, and keeps r²SCAN's own gap, which is about 1.8 eV on its k-mesh, though a mesh can miss the band edges.", "d is half of χ⁽²⁾, in Voigt's notation with x, y and z along a, b and c. Symmetry, and Kleinman's at low frequency, gives the entries that aren't listed, and all change sign in the inverted crystal.", "A powder's d is Kurtz and Perry's root mean square over orientations, which ignores phase matching. The largest d is a size, without its sign.", "Miller's ratio is the powder's d over the cube of the mean linear susceptibility.", "The remaining notes are on the crystal's structure and ground state.", "The gap in r²SCAN is typically 20 to 30% too narrow, by our tests."], "structure": {"cell": {"a": 9.701, "b": 11.125, "c": 9.554}, "sites": [["La", "4a", 0, 0, 0], ["La", "4a", 0, 0, 0.3452], ["La", "8b", 0.25, 0.25, 0.417], ["La", "8d", 0.1783, 0, 0.6773], ["Si", "8c", 0, 0.2477, 0.1804], ["O", "8c", 0, 0.1543, 0.5406], ["O", "8d", 0.2424, 0, 0.4273], ["N", "8c", 0, 0.1511, 0.8174], ["N", "16e", 0.1403, 0.1514, 0.1787]], "relaxed_in": "r²SCAN", "starting_structure": "a calculated one from the Materials Project"}, "values": {"powder_d_pm_per_V": 2.36, "largest_d_with_pump_and_harmonic_polarised_alike_pm_per_V": 5.02, "light_polarised_for_that_d": "along c", "d_pm_per_V": {"d33": 5.02, "d32": -2.14, "d31": -1.51}, "refractive_indices_for_light_polarised": {"along a": 2.535, "along b": 2.502, "along c": 2.509}, "miller_ratio_pm_per_V": 0.016}, "ground_state": {"method": "r²SCAN", "program": "dft", "energy_above_hull_meV_per_atom": 26, "magnetic_order": "none"}, "run_times": {"this_property": ["r²SCAN DFPT Raman tensors and χ⁽²⁾ with their ground state (18 atoms, 4×4×4 k-mesh, further k-points of its own for the field's response): 1.9 min on 16 vCPUs (AMD EPYC)."]}}